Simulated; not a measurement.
{"formula": "GdSiO", "space_group": "R-3m", "property": "band gap and magnetic moments under pressure", "method": {"name": "r²SCAN, from cells of slightly less and more volume with the shape and atoms relaxed, at 0 K", "program": "dft", "known_error": "In our tests of r²SCAN on nine mostly stiff crystals without moments, the gap's dE/d ln V was on average 1.0 eV from the measured one and its dE/dP 7 meV per GPa, though a soft crystal's error per GPa can be many times that, and those tests say nothing of a magnet's slopes."}, "notes": ["The remaining notes are on the crystal's structure and ground state.", "r²SCAN can choose the wrong magnetic order, or give one to a crystal that really has none."], "structure": {"cell": {"a": 3.823, "c": 25.344}, "sites": [["Gd", "6c", 0, 0, 0.2244], ["Si", "6c", 0, 0, 0.3523], ["O", "6c", 0, 0, 0.1316]], "relaxed_in": "r²SCAN", "starting_structure": "a guess, made by putting other elements into another crystal's structure, and relaxing or resizing it with learned potentials"}, "values": {"gap_slope_with_pressure_meV_per_GPa": -11.2, "gap_slope_with_log_volume_eV": 1.21, "least_direct_gap_slope_with_log_volume_eV": -1.19, "log_moment_slope_with_log_volume": 0.01, "hydrostatic_bulk_modulus_GPa": 108}, "ground_state": {"method": "r²SCAN", "program": "dft", "energy_above_hull_meV_per_atom": 0, "band_gap_eV": 0.74, "magnetic_order": "antiferromagnetic"}, "notes_on_the_results": {"notes": ["With 2% less and more volume (steps of 0.02 in ln V), and the shape and atoms relaxed, in the same magnetic order, the pressure changes by +2.26 and −2.07 GPa, which is a bulk modulus of 108 GPa. Each 1% of volume changes a by 0.30% and c by 0.40%.", "The r²SCAN gap changes by −26 meV when squeezed and by +23 meV when stretched, so dE/d ln V is 1.21 eV and dE/dP is −11.2 meV per GPa.", "The least direct gap changes by +22 meV when squeezed and by −26 meV when stretched, so its dE/d ln V is −1.19 eV and its dE/dP is 11.0 meV per GPa.", "The integral of the spin density's size, which is 2.36 μB per atom, changes by −0.02% when squeezed and by +0.02% when stretched, so d ln m/d ln V is 0.01.", "The remaining notes are on the crystal's structure and ground state.", "At its size, the gap in r²SCAN is typically 20 to 40% too narrow, by our tests, and can be under half the real one."]}, "run_times": {"this_property": ["r²SCAN relaxation in a fixed cell, 7 runs (12 atoms, 168 k-points, spin-polarised): from 12 s (1 step) to 24 s (4 steps) on 16 vCPUs (AMD EPYC), summing to 2.3 min.", "r²SCAN single point with band energies, 3 runs (12 atoms, 168 k-points, bands at 56 k-points, spin-polarised): 14 to 15 s each on 16 vCPUs (AMD EPYC), summing to 43 s.", "Together these used 48 vCPU-minutes."]}}